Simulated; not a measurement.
{"formula": "NaYTe4O10", "space_group": "P4_2/nbc", "property": "relaxed structure and ground state", "method": {"name": "revPBE", "program": "dft", "in_general": "The crystal is relaxed with density functional theory in a plane-wave PAW code, using revPBE, a GGA functional, with spin. DFT starts from a learned potential's guess (PET-MAD or PET-OMat) where that lies near the starting structure, and from the starting structure too where the guess goes far. A few collinear magnetic orders are tried wherever a moment survives, and the relaxation keeps the starting symmetry unless such an order lowers it. All this is at 0 K, for perfectly ordered crystals, without zero-point energy, spin–orbit coupling, a Hubbard U or long-range dispersion forces."}, "values": {"volume_Å3_per_atom": 18.49, "density_g_per_cm3": 4.39, "formation_energy_eV_per_atom": -1.43, "band_gap_eV": 3.09, "least_direct_gap_eV": 3.09, "magnetic_order": "none"}, "structure": {"origin_choice": 2, "cell": {"a": 9.269, "c": 13.776}, "sites": [["Na", "4c", 0.25, 0.25, 0.25], ["Y", "4a", 0.25, 0.25, 0], ["Te", "16k", 0.0289, 0.5552, 0.1194], ["O", "8j", 0.5417, 0.5417, 0.25], ["O", "16k", 0.0277, 0.1249, 0.9468], ["O", "16k", 0.0962, 0.1707, 0.375]], "relaxed_in": "revPBE", "starting_structure": "a measured one from the Crystallography Open Database", "before_relaxation": {"space_group": "P4_2/nbc", "origin_choice": 2, "cell": {"a": 8.934, "c": 13.485}, "sites": [["Na", "4c", 0.25, 0.25, 0.25], ["Y", "4a", 0.25, 0.25, 0], ["Te", "16k", 0.0348, 0.5557, 0.1218], ["O", "8j", 0.5466, 0.5466, 0.25], ["O", "16k", 0.03, 0.1254, 0.9464], ["O", "16k", 0.0924, 0.1694, 0.3716]]}}, "measured": ["Measured at 298 K: a = 8.934 Å and c = 13.485 Å (Kim et al., Inorganic Chemistry, 2014; COD 4341953). The relaxed volume is 10.0% larger. In the measured cell, the relaxed fractional coordinates put every atom within 0.07 Å of its measured place."], "notes_on_the_results": {"notes": ["Relaxed NaYTe₄O₁₀: space group P4_2/nbc, 64 atoms in the primitive cell, 18.49 Å³ per atom, 4.39 g/cm³", "Neighbours: Na has 6 O (4 at 2.35 and 2 at 2.73 Å). Y has 8 O (4 at 2.35 and 4 at 2.47 Å). Te has 3 O (1 at 1.89, 1 at 1.90 and 1 at 2.01 Å) [TeO₃ trigonal pyramid]. O1 has 2 Te at 2.01 Å (138° apart) and 1 Na at 2.73 Å. O2 has 1 Te at 1.90 Å and 1 Y at 2.47 Å. O3 has 1 Te at 1.89 Å, 1 Na at 2.35 Å and 1 Y at 2.35 Å. The shortest Na–Y distance is 3.44 Å.", "Formation energy: −1.430 eV per atom, from bcc Na (space group Im-3m), hcp Y (space group P6_3/mmc), trigonal Te (space group P3_121) and O₂ molecules.", "Magnetism: no moments survive from a start with parallel spins.", "Band gap (revPBE): 3.09 eV, direct, at Γ. The valence bands are as high at a point near k = (0, 0, 0.22), to within 0.01 eV. Here k is in the reciprocal axes of the conventional cell."]}, "run_times": {"this_calculation": ["The learned potential PET-MAD, first guess at the structure, which DFT may not use (64 atoms): 19 s on 4 vCPUs (AMD EPYC).", "revPBE single point (64 atoms, 8 k-points, spin-polarised): 71 s on 4 vCPUs (AMD EPYC).", "revPBE single point (64 atoms, 36 k-points): 27 s on 16 vCPUs (AMD EPYC).", "revPBE relaxation (64 atoms, 8 k-points, 7 steps): 28 s on 16 vCPUs (AMD EPYC).", "revPBE single point with band energies, 2 runs (64 atoms, 8 k-points): 19 s (bands at 14 k-points) and 44 s (bands at 46 k-points) on 16 vCPUs (AMD EPYC).", "Together these used 37 vCPU-minutes."]}}